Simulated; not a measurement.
{"formula": "Fr2TaBr6", "space_group": "Fm-3m", "property": "band gap", "method": {"name": "HSE06, without phonons or spin–orbit coupling", "program": "dft", "known_error": "In our one test on a magnet of a 4d or 5d metal HSE06's gap was about 2 eV wider than the measured one, and in 44 magnetic insulators of 3d metals it missed by 0.7 eV on average."}, "notes": ["The least direct gap is taken within one spin.", "HSE06's band edges were sought on its k-mesh, at points where the ground state's bands lie at or near their edges, and where its own levels pointed to a narrower gap. So a place that symmetry doesn't fix is usually taken from those bands, and is only rough.", "HSE06 with spin–orbit coupling isn't set up here for magnets.", "Spin–orbit coupling, which is left out, may change this gap.", "An atomic sphere holds only a third to three quarters of a 4d or 5d ion's spin.", "Coordinates of k are in the reciprocal axes of the conventional cell.", "The remaining notes are on the crystal's structure and ground state.", "Nearly all the compounds of Fr from which the hull is built are copies of like elements' compounds, so a missing competing phase is likelier than usual.", "The magnetic orders were compared without spin–orbit coupling, which is strong on Ta, and can change which is lowest.", "r²SCAN+rVV10 can choose the wrong magnetic order, or give one to a crystal that really has none."], "caution": "The crystal's structure or ground state is in some doubt; see the notes after the results.", "values": {"band_gap_eV": 1.29, "gap_type": "indirect", "valence_top_at": "near k = (0.89, 0.51, 0.06)", "conduction_bottom_at": "Γ", "least_direct_gap_eV": 1.4, "least_direct_gap_at": "near k = (0.57, 0.29, 0.29)", "band_gap_with_spin_orbit_eV": null, "sizes_of_the_largest_moments_within_atomic_spheres_μB": {"Ta": 0.62}}, "structure": {"cell": {"a": 10.806}, "sites": [["Fr", "8c", 0.25, 0.25, 0.25], ["Ta", "4a", 0, 0, 0], ["Br", "24e", 0.2383, 0, 0]], "relaxed_in": "r²SCAN+rVV10", "starting_structure": "a guess, made by putting other elements into another crystal's structure, with its cell estimated from like compounds, by learned potentials and a fit to DFT's volumes"}, "ground_state": {"method": "r²SCAN+rVV10", "program": "dft", "energy_above_hull_meV_per_atom": 0, "band_gap_eV": 0.38, "band_gap_with_spin_orbit_eV": 0.33, "magnetic_order": "ferromagnetic"}, "notes_on_the_results": {"notes": ["Both edges belong to the majority spin.", "The remaining notes are on the crystal's structure and ground state.", "A distortion to a lower symmetry strains the crystal by up to 0.6% and shifts atoms by up to 0.02 Å, which is averaged out in the structure that is given."]}, "run_times": {"this_property": ["HSE06 single point with band energies (9 atoms, 3×3×3 k-mesh, bands at 5 k-points, spin-polarised): 30 s on 16 vCPUs (Intel Xeon)."]}}